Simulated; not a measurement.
{"formula": "Zr9Mo4Ni", "space_group": "P6_3/mmc", "property": "vacancy", "of": {"defect": "Ni vacancy", "charge": 0}, "method": {"name": "r²SCAN supercell, relaxed in a fixed cell", "program": "dft", "known_error": "In 25 pure metals the vacancy's energy was 0.3 eV from the measured one on average and up to 1.1 eV off; no alloy or metallic compound was checked, and of magnetic compounds only two oxides, whose O vacancies were 0.3 and 0.9 eV too high."}, "notes": ["It is in a supercell of 84 atoms that repeats every 12.2 Å.", "In the compound the chemical potential of Ni is at most its element's, and wherever it is lower, the vacancy costs less by as much."], "values": {"formation_energy_with_its_atom_put_in_its_element_eV": 1.53, "the_same_with_no_atom_moved_eV": 1.69, "element_as": "ferromagnetic fcc Ni (space group Fm-3m)", "change_of_net_moment_muB": 0.0}, "structure": {"cell": {"a": 8.804, "c": 8.421}, "sites": [["Zr", "6h", 0.5424, 0.0848, 0.25], ["Zr", "12k", 0.1996, 0.3992, 0.0574], ["Mo", "2a", 0, 0, 0], ["Mo", "6h", 0.8901, 0.7802, 0.25], ["Ni", "2c", "1/3", "2/3", 0.25]], "relaxed_in": "r²SCAN", "starting_structure": "a calculated one from the Materials Project"}, "ground_state": {"method": "r²SCAN", "program": "dft", "energy_above_hull_meV_per_atom": 0, "magnetic_order": "none"}, "notes_on_the_results": {"notes": ["Relaxing moves the nearest atoms: 6 Zr by 0.08 Å inwards on average.", "A learned potential (PET-OMat) gave DFT its first guess, and found no other low minimum by pushing the atoms around this vacancy."]}, "run_times": {"this_property": ["The learned potential PET-OMat, relaxations of a supercell with a vacancy (83 atoms, 1 defect position): 21 s on 16 vCPUs (Intel Xeon).", "r²SCAN relaxation in a fixed cell, 2 runs (3×3×3 k-mesh): 12 min (84 atoms, 3 steps) and 17 min (83 atoms, 4 steps) on 16 vCPUs (AMD EPYC).", "r²SCAN single point, 5 runs: from 63 s (28 atoms, 324 k-points) to 15 min (83 atoms, 3×3×3 k-mesh, spin-polarised) on 16 vCPUs, summing to 45 min.", "r²SCAN single point (28 atoms, 81 k-points): 1.7 min on 4 vCPUs (Intel Xeon).", "Together these used 20 vCPU-hours.", "Its runs, timed or not, include those on the perfect crystal, but not any shared ones behind its element's energy."]}}